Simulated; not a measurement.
{"formula": "Li4Au5", "space_group": "I4/mmm", "property": "Mössbauer parameters", "of": {"nucleus": "197Au"}, "method": {"name": "r²SCAN", "program": "dft", "known_error": "Those of linear gold(I) were 11 to 38% too small, and those of square-planar gold(III) up to 1.9 mm/s off, most of all where the measured one is near zero."}, "notes": ["Spin–orbit coupling is left out, which can move the gradients at and beside Au. In our tests it moved some heavy elements' by next to nothing, and Bi's in Bi₂Se₃ by over half.", "The line was fitted to shifts from −1.47 to +2.45 mm/s, so one outside that range may be further off."], "structure": {"cell": {"a": 8.365, "c": 4.043}, "sites": [["Li", "8h", 0.3325, 0.3325, 0], ["Au", "2a", 0, 0, 0], ["Au", "8i", 0.326, 0, 0]], "relaxed_in": "r²SCAN", "starting_structure": "a calculated one from the Alexandria database"}, "values": {"sites": {"Au1": {"isomer_shift_mm_per_s": null, "quadrupole_splitting_mm_per_s": 4.06, "Vzz_1e21_V_per_m2": 38.3, "asymmetry": 0, "Vzz_axis": "along c"}, "Au2": {"isomer_shift_mm_per_s": null, "quadrupole_splitting_mm_per_s": -2.4, "Vzz_1e21_V_per_m2": -21.0, "asymmetry": 0.7, "Vzz_axis": "at right angles to c (towards a neighbouring Au)"}}}, "ground_state": {"method": "r²SCAN", "program": "dft", "energy_above_hull_meV_per_atom": 17, "magnetic_order": "none"}, "notes_on_the_results": {"notes": ["The parameters are for atoms at rest. Velocities are for the γ ray of 77.3 keV. The splitting has the sign of eQVzz, for the ground level's tabulated quadrupole moment Q of +547 mb (Stone, IAEA, INDC(NDS)-0833, 2021). A site's number counts its element's sites in the structure's order.", "At Au1 the isomer shift comes out as +2.98 mm/s.", "At Au2 the isomer shift comes out as +3.10 mm/s.", "By Löwdin's projections in the DFT code, Au1's d orbitals hold 9.76 electrons, and dxy + dx²−y² − (dxz + dyz)/2 − dz² is −0.07, with z along the axis of Vzz; Au2's d orbitals hold 9.81 electrons, and dxy + dx²−y² − (dxz + dyz)/2 − dz² is +0.04, with z along the axis of Vzz. These counts move charge from anions to cations, so they compare only between sites with like neighbours, and to about 0.03 electron. A positive imbalance makes Vzz more positive, but uneven p orbitals, which aren't counted, often outweigh it.", "The isomer shift is against a source in Pt, from the density at the nucleus by a straight line that is fitted to the measured shifts of 12 sites. It misses those by nearly a fifth of their range, so the shift isn't given as a value."]}, "run_times": {"this_property": ["r²SCAN single point with electric field gradients (9 atoms, 2,880 k-points): 91 s on 4 vCPUs (Intel Xeon).", "r²SCAN single point with electric field gradients on a coarser k-mesh as a check (9 atoms, 1,280 k-points): 17 s on 4 vCPUs (Intel Xeon).", "r²SCAN single point (9 atoms, 648 k-points): 30 s on 4 vCPUs (Intel Xeon).", "Together these used 9.2 vCPU-minutes."]}}